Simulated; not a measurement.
{"formula": "(NH4)2ReCl6", "space_group": "Fm-3m", "property": "Bader charges", "method": {"name": "r²SCAN+rVV10, with Bader's analysis of the density", "program": "our DFT code", "known_error": "In our tests on over 100 crystals, our DFT code's and VASP's mean charges of an element differed by 0.01 e in the median, and by about 0.3 e at most, in perchlorates, where our DFT code's match a calculation with all the electrons."}, "notes": ["A Bader charge is not an oxidation state: in a salt it's usually smaller, and in an alloy it also counts how the atoms share the space.", "Our own script averages the atoms' charges, and gives any maximum of the density on a bond between two like atoms of a non-metal or metalloid to those atoms.", "The values leave out spin–orbit coupling.", "The remaining notes are on the crystal's structure and ground state.", "Without a U, the gap in r²SCAN+rVV10 of a compound with moments on an open d shell can be several times too narrow.", "The magnetic orders were compared without spin–orbit coupling, which is strong on Re, and can change which is lowest.", "r²SCAN+rVV10 can choose the wrong magnetic order, or give one to a crystal that really has none."], "structure": {"cell": {"a": 9.774}, "sites": [["N", "8c", 0.25, 0.25, 0.25], ["H", "32f", 0.3106, 0.3106, 0.3106], ["Re", "4a", 0, 0, 0], ["Cl", "24e", 0.2416, 0, 0]], "relaxed_in": "r²SCAN+rVV10", "starting_structure": "a calculated one from the Materials Project"}, "values": {"mean_charges_e": {"N": -1.13, "H": 0.49, "Re": 1.83, "Cl": -0.59}, "mean_basin_volumes_Å3": {"N": 14.7, "H": 2.8, "Re": 13.2, "Cl": 28.0}}, "ground_state": {"method": "r²SCAN+rVV10", "program": "our DFT code", "energy_above_hull_meV_per_atom": 0, "magnetic_order": "antiferromagnetic"}, "run_times": {"this_property": ["Our DFT code, r²SCAN+rVV10 single point with Bader charges (34 atoms, 108 k-points, spin-polarised): 43 s on 16 vCPUs (Intel Xeon)."]}}